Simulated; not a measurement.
{"property": "adsorption energy", "adsorbate": "Si(OEt)4", "adsorbate_name": "tetraethoxysilane", "adsorbate_formula": "C8H20O4Si", "surface": "bare TiN(100)", "series": ["Adsorption of the compounds SiX4 on bare TiN(100), changing the ligands", "Adsorption of Si(OEt)4 on the metals, nitrides and oxides that meet in selective deposition, changing the surface"], "definition": "The energy of the slab with one adsorbate, less those of the relaxed clean slab and the free adsorbate, so that a negative one means binding. It has no zero-point, thermal or spin–orbit term.", "method": "Plane-wave PAW DFT, with a dipole correction and Gaussian smearing of 0.2 eV, extrapolated to none. r²SCAN+rVV10 relaxed the slabs at a cutoff of 570 eV with a shifted 2×2 mesh, and their energies are single points with a Γ-centred 3×3 mesh. rev-vdW-DF2 and vdW-DF2 each relaxed the lowest structure and its references again, with no search of its own (so a looser form may be lower in it) and with the slab scaled to its own lattice, at 510 eV (570 for vdW-DF2). The free adsorbate is in a box, at Γ with 0.01 eV of smearing, relaxed from a conformer that the learned potential OrbMol chose. The DFT code's cutoffs are the middle of a smooth edge, and its single points have its search for lower electronic states. The slab's runs have no spin.", "slab": "The slab was cut from the bulk crystal, with 4 atomic layers. The lowest 2 are held at the bulk's places. Its cell has 52 Ti and 52 N, and one adsorbate on one side, which is 0.86 per nm².", "search": "The learned potential PET-MAD with D3 and another learned potential proposed poses from 240 starts and 48 further moves. DFT took a few steps in 11 trials, and went on to relax 4. The search was for the whole molecule, and didn't look for its reactions, whose products may lie much lower. One of DFT's starts was a structure from a separate study on the same slab. Starts were put in contact, so a barrier may lie between the gas and a structure here.", "known_errors": "Against 5 measured energies of small molecules on RuO₂, IrO₂ and TiN, r²SCAN+rVV10 failed our check. It missed them by 0.47 eV on average (41% of their mean), mostly binding too strongly. The other methods' errors in the energies were 31% in rev-vdW-DF2, 17% in vdW-DF2 and 36% in RPBE. None of those adsorbates had Si. Against the RPA on its own structures, on Cu, Ru, Mo and TiN, r²SCAN+rVV10 bound molecules more strongly by 0.42 eV on average (44%, in 38 cases), and atoms and radicals by 0.45 eV (12%, in 17). rev-vdW-DF2 did so by 21% and 13%. In 70 random cases, two searches that were at least as thorough as this one differed by over 0.05 eV in five (by up to 1.2 eV, or about 50%), and in a sixth only one of them found a minimum with the molecule whole. So a lower structure is missed in a few per cent or more. In 25 cases, 1.3 to 2 times the area moved the energy by 0.02 eV on average (1%), and 0.19 at most. On ten metallic faces two more held layers moved CO's and O's energies by 0.06 eV on average (2%), and by 0.13 at most. ", "adsorption_energy_eV": {"r²SCAN+rVV10": -2.72, "rev-vdW-DF2": -2.31, "vdW-DF2": -1.77}, "agreement": "The 3 functionals agree on the sign. They span 0.95 eV, or 35% of r²SCAN+rVV10's value.", "log10_of_the_desorption_rate_per_s": {"about": "Only an estimate, which takes the binding energy for the barrier. Its prefactor of 1e16 per second is assumed, and could be off by two or three powers of ten. Each 0.1 eV of error in the energy is about another, and r²SCAN+rVV10 mostly binds too strongly, so the true rate is probably higher, and may lie outside the range. A reaction may come first.", "150 °C": {"r²SCAN+rVV10": -16, "range_over_the_functionals": [-16, -5]}, "300 °C": {"r²SCAN+rVV10": -8, "range_over_the_functionals": [-8, 0]}}, "in_r²SCAN+rVV10": {"geometry": {"about": "A bond here is a distance within 0.4 Å of the sum of two covalent radii, or 0.3 Å with H.", "binding": "Its Si is bonded to 1 N of the surface; 4 of its O are each bonded to 1 Ti of the surface.", "bonds_to_the_surface": {"adsorbate Si (which had bonds to 4 O) to surface N (which had bonds to 5 Ti)": {"ang": [1.72], "bond_index_ICOBI": [0.77]}, "adsorbate O (which had bonds to 1 C and 1 Si) to surface Ti (which had 5 N among its neighbours)": {"ang": [2.22, 2.23, 2.25, 2.25], "bond_index_ICOBI": [0.26, 0.25, 0.24, 0.25]}}, "height_of_its_lowest_Si_over_the_outermost_N_and_Ti_ang": 1.86, "its_most_changed_bonds_free_and_adsorbed_ang": {"Si–O": [[1.625, 1.759], [1.625, 1.754], [1.625, 1.75], [1.625, 1.75]]}, "largest_move_in_the_slab_but_for_H_ang": {"Ti": 0.14}, "shortest_distance_to_its_periodic_images_ang": 2.3}, "parts_of_the_energy_eV": {"straining_the_slab": 0.55, "straining_the_adsorbate": 4.05, "between_its_periodic_images_without_the_slab": -0.03, "joining_the_two_in_those_shapes": -7.29}, "rVV10's_term_within_the_whole_eV": -1.12, "bader_charges_e": {"net_on_the_adsorbate's_atoms": -0.03, "at_its_closest_bonds_before_and_after": {"adsorbate Si (which had bonds to 4 O)": [3.32, 3.28], "surface N (which had bonds to 5 Ti)": [-1.78, -2.08], "adsorbate O (which had bonds to 1 C and 1 Si)": [-1.42, -1.38], "surface Ti (which had 5 N among its neighbours)": [1.84, 1.89]}}, "dipole_of_the_free_adsorbate_debye": 0.01, "work_function_clean_and_covered_eV": [2.78, 2.11], "d_band_centre_of_the_clean_site_from_the_fermi_level_eV": {"Ti": 0.83}, "other_relaxed_structures": [{"binding": "3 of its O are each bonded to 1 Ti of the surface; its Si is bonded to 1 N of the surface.", "closest_bonds": ["adsorbate O (which had bonds to 1 C and 1 Si) to surface Ti (which had 5 N among its neighbours), 2.10 Å", "adsorbate O (which had bonds to 1 C and 1 Si) to surface Ti (which had 5 N among its neighbours), 2.10 Å"], "energy_from_the_same_zero_eV": -2.1}, {"binding": "Its O is near enough to the surface's Ti for a long or partial bond.", "closest_bonds": ["adsorbate O (which had bonds to 1 C and 1 Si) to surface Ti (which had 5 N among its neighbours), 2.69 Å"], "energy_from_the_same_zero_eV": -1.25}], "structure": {"about": "In Å, from the slab's nearest atom, with z along the outward normal.", "cell_ang": [[10.77, 0.0, 0.0], [0.0, 10.77, 0.0], [0.0, 0.0, 30.0]], "adsorbate": ["Si 0.00 -0.01 1.72", "C -3.60 -0.59 3.46", "C -2.53 0.36 2.96", "O -1.70 -0.32 2.02", "H -3.16 -1.46 3.93", "H -4.23 -0.92 2.63", "H -4.23 -0.08 4.19", "H -1.92 0.72 3.80", "H -2.97 1.24 2.48", "C 3.63 0.64 3.40", "C 2.54 -0.33 2.97", "O 1.69 0.31 2.02", "H 4.25 0.17 4.17", "H 4.26 0.91 2.56", "H 3.19 1.55 3.82", "H 2.96 -1.24 2.53", "H 1.94 -0.63 3.83", "C -0.50 3.67 3.38", "C 0.38 2.52 2.97", "O -0.32 1.68 2.05", "H -0.78 4.26 2.51", "H -1.41 3.31 3.86", "H 0.03 4.32 4.09", "H 1.31 2.87 2.50", "H 0.67 1.92 3.85", "C -0.31 -2.29 4.32", "C -0.43 -2.62 2.85", "O 0.32 -1.71 2.04", "H -0.67 -1.28 4.53", "H -0.91 -2.99 4.91", "H 0.72 -2.36 4.66", "H -0.01 -3.61 2.65", "H -1.47 -2.62 2.53"], "nearest_atoms_of_the_slab": ["N 0.00 0.00 0.00", "Ti 2.20 0.43 -0.14", "Ti -2.19 -0.43 -0.14", "Ti 0.43 -2.19 -0.15", "Ti -0.43 2.19 -0.14", "N -0.84 4.16 -0.05", "N 4.16 0.84 -0.05", "N -1.67 -2.50 -0.10", "N 1.67 2.51 -0.10", "N -2.50 1.67 -0.10", "N -4.16 -0.84 -0.04", "N 2.51 -1.67 -0.10", "N 0.84 -4.16 -0.04", "Ti -4.58 1.26 -0.23", "Ti 4.59 -1.25 -0.23", "Ti 1.26 4.59 -0.23", "Ti -1.25 -4.58 -0.23", "Ti 3.73 2.92 -0.23", "Ti -2.92 3.73 -0.23", "Ti -3.73 -2.92 -0.23", "Ti 2.92 -3.73 -0.22", "N -4.97 3.33 -0.07", "N 3.33 4.97 -0.07", "N 4.97 -3.32 -0.07"]}}, "as_the_other_functionals_relaxed_it": {"rev-vdW-DF2": {"lattice_longer_by_percent": 0.1, "bond_from_its_Si_to_N_ang": 1.74}, "vdW-DF2": {"lattice_longer_by_percent": 2.5, "bond_from_its_Si_to_N_ang": 1.74}}, "orbital_levels_from_the_vacuum_eV": {"about": "An empty level within 1.2 eV of the vacuum is left out.", "r²SCAN+rVV10": {"free_adsorbate": {"highest_filled": -6.66}}}, "runs_below": "They are those on the slab with its adsorbate, and any that ran out of memory. The references' had like inputs, and are left out with their warnings. The first steps were stopped after six on purpose, which the DFT code can call a failure.", "run_times": ["run in the DFT code that needed more memory: 47 s on 8 vCPUs (AMD EPYC).", "relaxations with a learned potential, and not DFT (137 atoms): 44 s on one shared H100.", "search for poses with the learned potential PET-MAD-S 1.6.0 and D3 (137 atoms): 2,174 s on 16 vCPUs (AMD EPYC).", "r²SCAN+rVV10 first steps from several poses in the DFT code, 3 runs (137 atoms): 897 to 2,232 s each on 8 vCPUs (AMD EPYC, Intel Xeon).", "r²SCAN+rVV10 relaxation, 4 runs (137 atoms): 423 to 1,009 s each on 8 vCPUs (AMD EPYC, Intel Xeon).", "r²SCAN+rVV10 single point, 3 runs (137 atoms): 558 to 1,243 s each on 16 vCPUs (AMD EPYC, Intel Xeon).", "rev-vdW-DF2 relaxation (137 atoms): 173 s on 8 vCPUs (AMD EPYC).", "rev-vdW-DF2 single point (137 atoms): 64 s on 16 vCPUs (AMD EPYC).", "vdW-DF2 relaxation (137 atoms): 391 s on 8 vCPUs (AMD EPYC).", "vdW-DF2 single point (137 atoms): 135 s on 16 vCPUs (Intel Xeon)."]}